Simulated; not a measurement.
{"material": "amorphous Sn₅₄Al₂₇Ga₁₀In₉ oxide", "family": "amorphous oxide semiconductors", "design": {"base": "Sn", "second": "Ga", "second_percent": 10, "third": "In", "third_percent": 9, "fourth": "Al", "fourth_percent": 27}, "nominal_atomic_percent": {"Al": 9.75, "Ga": 3.61, "In": 3.25, "O": 63.9, "Sn": 19.49}, "method": "One cell of this glass, which learned potentials quenched from the melt and DFT then relaxed. One cell's values scatter about the glass's. Springs kept the hot anions from pairing. So fast a quench leaves more disorder than a real glass has, and the composition may really crystallise or unmix. VASP then calculated the cells in r²SCAN+rVV10 at one k-point, without spin. A cell counts as relaxed if no force is over 0.15 eV/Å. A learned potential proposes how the ions follow a strain or a field, and directions in which it slides are pinned. That can leave one cell's modulus a fifth too high. The moduli are Voigt's averages, an upper bound. Neighbours are counted within 1.32 times the cation's usual distance to its three nearest anions, and their means are over the cations. The mean bond length averages each kind of bond's median. The formation energy is from the elements' crystals and molecules, whose runs had their own cutoff and k-meshes, with no correction. The electrons' responses are plain r²SCAN's. ε∞ is from our DFT code, by perturbation theory on a 3×3×3 mesh, with the cells as VASP had relaxed them. The ions' part of κ is VASP's, with Born charges from a finite field at one k-point. The spectrum is VASP's, of independent electrons on a 3×3×3 mesh, with the empty bands raised by HSE06's shift. Tauc's line is fitted where α is 30,000 to 200,000 per cm, and no gap is given where it ends well below the cells' lowest transitions. The index is at 633 nm, from our DFT code's ε∞, with that spectrum's dispersion.", "check_against_measurements": {"summary": "Against measurements on dense films and bulk glasses of oxides and oxynitrides, this method's mean error, and its root-mean-square error in a change, were: density 1% low and 5% (45 cases); Young's modulus 18% low and 21% (29 cases); index 1% high and 3% (34 cases); dielectric constant κ 3% low and 37% (76 cases); Tauc gap 13% low and 23% (31 cases, and 1 with no value). Over amorphous materials of all sorts, they were 1% high and 2% for 50 bond lengths, and 1% high and 13% for 53 coordination numbers. No formation energy or thermal conductivity was compared. Those cases had ε∞ from VASP's finite field at one k-point, so the index and κ with our DFT code's ε∞ haven't been compared with measurements.", "properties": {"density": {"bar": "met", "least_change_taken_as_resolved": "12%"}, "Young's modulus": {"bar": "missed, with an error in a change of 21% (23% among films), against a bar of 11% and 64% for predicting no change", "least_change_taken_as_resolved": "26%"}, "refractive index": {"bar": "missed, with an error in a change of 4.1% among films, against a bar of 3.5% and 19% for predicting no change", "least_change_taken_as_resolved": "7%"}, "dielectric constant κ": {"bar": "missed, with an error in a change of 37% (45% among films), against a bar of 15% and 90% for predicting no change", "least_change_taken_as_resolved": "57%"}, "mean bond length": {"bar": "missed, with an error in a change of 2.7% among films, against a bar of 2% and 22% for predicting no change", "least_change_taken_as_resolved": "4%"}, "mean coordination number": {"bar": "missed, with an error in a change of 13% (15% among films), against a bar of 10% and 69% for predicting no change", "least_change_taken_as_resolved": "17%"}}}, "atoms_in_the_cell": {"Al": 9, "Ga": 4, "In": 3, "O": 62, "Sn": 19}, "density_g_per_cm3": 5.818, "youngs_modulus_gpa": 123.396, "mean_coordination": 5.343, "mean_bond_length_angstrom": 1.999, "formation_energy_ev_per_atom": -2.092, "static_dielectric_constant": 13.266, "refractive_index": 2.026, "bulk_modulus_gpa": 123.146, "shear_modulus_gpa": 46.285, "electronic_dielectric_constant": 3.942, "hse06_gap_between_levels_at_gamma_ev": 2.598, "failures": [], "structure_from_the_learned_potential": {"cubic_cell_side_angstrom": 10.555, "positions_angstrom": {"Al": [[10.215, 5.393, 9.911], [0.82, 9.42, 4.097], [1.253, 7.727, 9.384], [3.32, 5.907, 4.766], [8.405, 9.14, 8.804], [4.362, 8.489, 10.254], [7.682, 3.446, 5.901], [5.041, 3.693, 4.415], [6.395, 1.115, 2.781]], "Ga": [[0.853, 0.423, 9.709], [10.229, 7.05, 1.863], [1.978, 9.25, 1.44], [6.73, 6.668, 4.223]], "In": [[3.678, 9.451, 7.372], [9.525, 2.719, 8.262], [10.074, 6.186, 4.934]], "O": [[8.54, 7.422, 4.065], [9.637, 6.795, 6.847], [3.082, 4.419, 9.372], [1.477, 9.371, 10.258], [2.836, 3.17, 6.787], [5.866, 4.716, 0.182], [8.024, 4.236, 7.44], [6.076, 1.731, 0.906], [9.997, 0.882, 0.366], [6.934, 7.091, 6.167], [5.114, 2.43, 8.781], [3.765, 8.99, 1.473], [2.502, 4.955, 1.357], [0.487, 10.478, 5.694], [8.552, 2.198, 2.198], [1.829, 8.494, 7.771], [4.792, 8.08, 8.41], [2.956, 7.307, 10.091], [0.325, 3.46, 6.851], [1.66, 0.513, 1.927], [9.86, 10.257, 3.355], [8.519, 9.373, 6.97], [5.399, 7.203, 0.472], [4.166, 2.106, 4.735], [3.233, 7.113, 3.549], [8.494, 5.522, 9.489], [0.209, 1.023, 8.103], [2.566, 9.95, 4.034], [6.181, 8.264, 3.398], [0.223, 3.728, 9.772], [8.03, 2.78, 9.703], [3.504, 2.383, 1.475], [2.334, 1.622, 9.817], [6.712, 5.697, 2.587], [7.286, 0.178, 4.234], [5.919, 3.289, 6.028], [2.934, 0.718, 6.958], [5.949, 5.581, 8.174], [10.095, 8.661, 8.841], [0.702, 3.13, 1.858], [1.485, 5.225, 5.133], [8.562, 7.881, 1.429], [8.816, 5.103, 1.215], [4.436, 8.433, 5.664], [4.355, 10.169, 9.653], [5.594, 0.325, 6.859], [4.846, 0.25, 3.012], [8.411, 1.916, 6.4], [8.426, 4.425, 4.625], [1.355, 2.184, 4.169], [7.364, 10.419, 1.766], [6.323, 2.92, 3.365], [3.294, 6.001, 6.602], [0.799, 8.392, 2.519], [0.314, 6.782, 0.196], [0.065, 5.631, 3.0], [0.552, 8.033, 5.116], [5.245, 5.602, 4.921], [3.492, 4.371, 3.792], [7.74, 0.094, 9.204], [7.461, 7.748, 9.212], [0.836, 6.01, 8.572]], "Sn": [[1.267, 1.687, 6.329], [7.418, 0.229, 6.191], [7.301, 6.445, 0.586], [1.946, 3.351, 0.211], [4.362, 1.37, 10.463], [7.943, 6.37, 7.757], [4.495, 2.006, 6.794], [7.909, 4.082, 2.673], [1.577, 4.316, 3.253], [3.987, 5.697, 0.164], [3.099, 1.243, 3.258], [5.066, 6.86, 6.853], [7.929, 1.109, 0.281], [8.07, 9.112, 3.07], [6.517, 3.882, 9.029], [0.042, 8.789, 6.872], [10.416, 1.347, 2.336], [1.896, 4.795, 7.433], [4.247, 8.794, 3.552]]}}, "structure_relaxed_by_dft": {"cubic_cell_side_angstrom": 10.55, "positions_angstrom": {"Al": [[10.277, 5.39, 9.851], [0.815, 9.393, 4.078], [1.308, 7.716, 9.376], [3.409, 5.953, 4.707], [8.41, 9.119, 8.792], [4.368, 8.494, 10.246], [7.655, 3.438, 5.903], [5.027, 3.692, 4.422], [6.392, 1.136, 2.779]], "Ga": [[0.845, 0.432, 9.709], [10.225, 7.009, 1.83], [1.977, 9.23, 1.43], [6.725, 6.686, 4.224]], "In": [[3.699, 9.454, 7.346], [9.499, 2.737, 8.266], [10.001, 6.193, 4.905]], "O": [[8.523, 7.45, 4.072], [9.656, 6.739, 6.853], [3.327, 4.339, 9.586], [1.482, 9.366, 10.238], [2.748, 3.153, 6.923], [5.975, 4.747, 0.235], [7.991, 4.219, 7.441], [6.062, 1.739, 0.899], [9.977, 0.87, 0.377], [6.925, 7.065, 6.179], [5.128, 2.372, 8.768], [3.784, 9.054, 1.462], [2.458, 4.996, 1.441], [0.462, 10.449, 5.682], [8.532, 2.21, 2.209], [1.852, 8.47, 7.752], [4.784, 8.071, 8.412], [2.976, 7.301, 10.136], [0.213, 3.443, 6.742], [1.643, 0.499, 1.948], [9.861, 10.243, 3.336], [8.502, 9.339, 6.954], [5.419, 7.236, 0.502], [4.109, 2.131, 4.766], [3.293, 7.111, 3.448], [8.564, 5.516, 9.469], [0.192, 1.043, 8.099], [2.561, 9.936, 4.047], [6.192, 8.297, 3.41], [0.263, 3.718, 9.748], [8.008, 2.783, 9.706], [3.497, 2.378, 1.523], [2.329, 1.615, 9.845], [6.71, 5.734, 2.578], [7.298, 0.202, 4.225], [5.886, 3.287, 6.036], [2.902, 0.707, 6.934], [5.944, 5.567, 8.19], [10.101, 8.638, 8.823], [0.705, 3.122, 1.843], [1.443, 5.262, 5.124], [8.576, 7.902, 1.416], [8.839, 5.146, 1.238], [4.424, 8.384, 5.645], [4.369, 10.169, 9.627], [5.547, 0.319, 6.812], [4.848, 0.28, 3.056], [8.368, 1.9, 6.408], [8.386, 4.423, 4.617], [1.319, 2.199, 4.176], [7.346, 10.425, 1.751], [6.292, 2.929, 3.356], [3.321, 5.956, 6.535], [0.804, 8.354, 2.513], [0.355, 6.771, 0.163], [0.049, 5.609, 3.01], [0.549, 8.005, 5.104], [5.271, 5.582, 4.888], [3.464, 4.373, 3.831], [7.757, 0.092, 9.181], [7.462, 7.725, 9.212], [0.941, 5.969, 8.549]], "Sn": [[1.22, 1.666, 6.331], [7.391, 0.209, 6.191], [7.329, 6.46, 0.562], [1.987, 3.378, 0.222], [4.337, 1.363, 10.474], [7.945, 6.334, 7.758], [4.444, 2.02, 6.807], [7.879, 4.104, 2.651], [1.564, 4.314, 3.247], [4.019, 5.719, 0.315], [3.08, 1.243, 3.274], [5.06, 6.839, 6.883], [7.915, 1.111, 0.27], [8.073, 9.127, 3.052], [6.463, 3.863, 9.056], [0.057, 8.765, 6.864], [10.403, 1.36, 2.338], [1.743, 4.842, 7.149], [4.262, 8.824, 3.534]]}}, "run_times": ["r²SCAN response to a field in our DFT code, 4 runs (97 atoms): 24 to 30 s each on one H100."]}